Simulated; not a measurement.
{"formula": "Ba2LaS3", "space_group": "C2/m", "property": "plasma frequency and Fermi velocity", "method": {"name": "r²SCAN+rVV10", "program": "The DFT code and BoltzTraP2 26.3.1", "known_error": "In our tests on 28 metals, its plasma frequencies missed the measured ones by 13% in the median and were mostly too high, most of all in the magnets Fe and FeSn, at 1.7 and 2.6 times the measured."}, "notes": ["BoltzTraP2 interpolated the bands from 165 irreducible k-points. The sums over the Fermi surface are at 300 K, without spin–orbit coupling. The plasma frequency is Drude's, unscreened. All electrons are taken to have one mean free path λ, which isn't calculated. Correlations that make electrons heavier are left out."], "values": {"plasma_frequency_eV": 3.28, "rms_fermi_velocity_1e5_m_per_s": 6.28, "resistivity_times_mean_free_path_1e-16_ohm_m2": 29.2, "lowest_plasma_frequency_eV": 3.08, "highest_plasma_frequency_eV": 3.4, "resistivity_times_mean_free_path_along_best_axis_1e-16_ohm_m2": 27.3, "resistivity_times_mean_free_path_along_worst_axis_1e-16_ohm_m2": 32.5}, "structure": {"cell": {"a": 7.55, "b": 13.066, "c": 7.619, "beta": 109.29}, "sites": [["Ba", "2a", 0, 0, 0], ["Ba", "2d", 0, 0.5, 0.5], ["Ba", "4g", 0, 0.337, 0], ["La", "4h", 0, 0.1672, 0.5], ["S", "4i", 0.2274, 0, 0.729], ["S", "8j", 0.2477, 0.1746, 0.2675]], "relaxed_in": "r²SCAN+rVV10", "starting_structure": "a calculated one from the Alexandria database"}, "ground_state": {"method": "r²SCAN+rVV10", "program": "dft", "energy_above_hull_meV_per_atom": 31, "magnetic_order": "none"}, "notes_on_the_results": {"notes": ["The plasma frequency is 3.40 eV along b, 3.37 at 6° from [10−1] and 3.08 at 5° from [101], with a root mean square of 3.28. On their own k-mesh, these sums have 0.31 states per eV and atom at the Fermi level.", "The resistivity times λ is 27.3 × 10⁻¹⁶ Ω m² along b, 28.4 at 15° from [10−1] and 32.5 at 14° from [101], with a harmonic mean of 29.2."]}, "run_times": {"this_property": ["r²SCAN+rVV10 single point with band energies, 3 runs (12 atoms, 135 k-points): from 11 s (bands at 68 k-points) to 18 s (bands at 165 k-points) on 16 vCPUs, summing to 46 s.", "BoltzTraP2, band interpolation and Boltzmann transport, 2 runs (12 atoms): 4 s (6 bands, 68 irreducible k-points) and 4 s (5 bands, 165 irreducible k-points) on 4 vCPUs (AMD EPYC).", "Together these used 13 vCPU-minutes."]}}